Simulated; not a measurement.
{"formula": "NaBaNpBr6", "space_group": "P-31c", "property": "magnetic ground state among collinear orders", "method": {"name": "r²SCAN+rVV10", "program": "dft", "known_error": "On compounds of Ce, Yb and the actinides in our tests, it told rightly whether a magnet has a net moment or is an antiferromagnet in 29 of 41, and gave moments to 30 of 43 that have no magnetic order."}, "notes": ["The moments are spins alone, and a site's is that within a sphere whose radius is about 0.4 of its atom's shortest bond.", "The values with spin–orbit coupling rest on a further run, with no atom moved and the spins started along c. All the others leave it out. A small change in an actinide's spin doesn't show that the coupling matters little.", "A partly filled 5f shell has several states in r²SCAN, and a calculation can end in one that is up to 0.1 eV per atom above the lowest, with another gap and another ranking of the magnetic orders.", "The moments on neptunium are the spins alone, without the orbital moment, which opposes the spin and is usually as large or larger. The real moments on neptunium, and their order, may be quite different, or they may vanish.", "r²SCAN puts the filled 5f levels of neptunium too high and the empty ones too low, so the real gap may be much wider than r²SCAN's, as it was by 1.5 to 2 eV in our tests of three dioxides.", "With spin–orbit coupling a gap in r²SCAN+rVV10 is usually too narrow, so it needn't be nearer the real one than the gap without."], "caution": "Some of these results are doubtful; see the notes after them.", "structure": {"cell": {"a": 7.46, "c": 13.649}, "sites": [["Na", "2c", "1/3", "2/3", 0.25], ["Ba", "2b", 0, 0, 0], ["Np", "2d", "2/3", "1/3", 0.25], ["Br", "12i", 0.0023, 0.3606, 0.6293]], "relaxed_in": "r²SCAN+rVV10", "starting_structure": "a calculated one from the Alexandria database"}, "values": {"magnetic_order": "ferromagnetic", "kind_of_order_is_decided_in_this_method": false, "net_moment_μB_per_formula_unit": 4.0, "magnetisation_T": 0.14, "site_moments_μB": {"Np": 3.76}, "with_spin_orbit": {"sizes_of_spin_moments_μB": {"Np": 3.64}, "net_spin_moment_μB_per_formula_unit": 3.88}, "without_it_on_the_same_k_points": {"sizes_of_spin_moments_μB": {"Np": 3.76}, "net_spin_moment_μB_per_formula_unit": 4.0}, "list_of_orders_from_another_structure_or_filling": [{"order": "spins opposed in none of the Np–Np pairs at 7.43 Å and half at 8.06 Å", "energy_meV_per_magnetic_atom": -0.8}, {"order": "spins opposed in none of the Np–Np pairs at 7.43 Å and all at 8.06 Å", "energy_meV_per_magnetic_atom": -0.8}, {"order": "spins opposed in all of the Np–Np pairs at 7.43 Å and none at 8.06 Å", "energy_meV_per_magnetic_atom": -0.7}, {"order": "spins opposed in half of the Np–Np pairs at 7.43 Å and none at 8.06 Å", "energy_meV_per_magnetic_atom": -0.7}, {"order": "parallel spins", "energy_meV_per_magnetic_atom": 0}]}, "ground_state": {"method": "r²SCAN+rVV10", "program": "dft", "energy_above_hull_meV_per_atom": 78}, "notes_on_the_results": {"notes": ["By their coarse meshes of k-points, the list's energies can be several meV off.", "The runs in the list of orders had another structure, spin state or filling of the orbitals than the ground state, so their energies don't measure the coupling of its spins.", "The magnetic order is undecided, since the lowest states are too close to rank with confidence. One of them has opposed spins and no net moment, and the values are for another. The spins lie 7.4 Å or more apart and hardly couple, so they would be paramagnetic at all but the lowest temperatures.", "This is the lowest state found from 14 collinear starts. The list's distances and energies, per Np, are from rougher runs with fewer k-points, on one structure close to the final one. With the two compared states relaxed and with the full k-points, the best other state (spins opposed in none of the pairs at 7.43 Å and all at 8.06 Å) lies within 0.1 meV per Np of it. The list leaves out further states, from −0.5 up.", "Parallel spins gain 612 meV per Np on leaving the crystal's symmetry, under which the electrons share a degenerate level's orbitals equally. That comes from filling some of those orbitals rather than others, together with the distortion, and mostly from the filling if the atoms hardly move.", "Spin–orbit coupling, which the search of orders leaves out, splits an f shell's levels by itself, so the real crystal may gain nothing by distorting.", "A distortion to a lower symmetry strains the crystal by up to 0.8% and shifts atoms by up to 0.03 Å, which is averaged out in the structure that is given."]}}